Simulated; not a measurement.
{"formula": "BaIrGe3", "space_group": "I4mm", "property": "electric field gradients and quadrupole couplings", "method": {"name": "r²SCAN", "program": "dft", "known_error": "These runs use's own PAW data, which differ from the ground state's."}, "notes": ["The gradients are for atoms at rest. Vzz is the tensor's principal value of largest size. A coupling is the size of eQVzz/h, for the isotope's tabulated quadrupole moment Q (Stone, IAEA, INDC(NDS)-0833, 2021). A site's number counts its element's sites in the structure's order.", "Spin–orbit coupling is left out, which can move the gradients at and beside Ir. In our tests it moved some heavy elements' by next to nothing, and Bi's in Bi₂Se₃ by over half."], "caution": "Some of these results are doubtful; see the notes after them.", "values": {"sites": {"Ba": {"Vzz_1e21_V_per_m2": 2.13, "asymmetry": 0.0, "isotope": "137Ba", "quadrupole_coupling_size_MHz": 12.1, "highest_NQR_line_MHz": 6.07}, "Ir": {"Vzz_1e21_V_per_m2": -1.21, "asymmetry": 0.0, "Vzz_axis": "along c (towards a neighbouring Ge)", "isotope": "191Ir", "quadrupole_coupling_size_MHz": 24.0, "highest_NQR_line_MHz": 12.0}, "Ge1": {"Vzz_1e21_V_per_m2": -9.38, "asymmetry": 0.0, "isotope": "73Ge", "quadrupole_coupling_size_MHz": 44.5, "highest_NQR_line_MHz": 7.41}, "Ge2": {"Vzz_1e21_V_per_m2": 17.5, "asymmetry": 0.0, "isotope": "73Ge", "quadrupole_coupling_size_MHz": 83.2, "highest_NQR_line_MHz": 13.9}}}, "structure": {"cell": {"a": 4.564, "c": 10.234}, "sites": [["Ba", "2a", 0, 0, 0], ["Ir", "2a", 0, 0, 0.3482], ["Ge", "2a", 0, 0, 0.5882], ["Ge", "4b", 0, 0.5, 0.2473]], "relaxed_in": "r²SCAN", "starting_structure": "a calculated one from the Materials Project"}, "ground_state": {"method": "r²SCAN", "program": "dft", "energy_above_hull_meV_per_atom": 0, "magnetic_order": "none"}, "notes_on_the_results": {"notes": ["At Ir, a coarser mesh of k-points changes the gradient by 12%.", "By Löwdin's projections in the DFT code, Ir's d orbitals hold 8.08 electrons, and dxy + dx²−y² − (dxz + dyz)/2 − dz² is −0.07, with z along the axis of Vzz. These counts move charge from anions to cations, so they compare only between sites with like neighbours, and to about 0.03 electron. A positive imbalance makes Vzz more positive, but uneven p orbitals, which aren't counted, often outweigh it.", "The gradient at Ir is less sure than the known error says.", "At Ba, Ge1 and Ge2, a coarser mesh of k-points may change the gradient by up to a quarter, or by 0.04 × 10²¹ V/m² where it is small."]}, "run_times": {"this_property": ["r²SCAN single point with electric field gradients (5 atoms, 3,888 k-points): 1.7 min on 4 vCPUs (Intel Xeon).", "r²SCAN single point with electric field gradients on a coarser k-mesh as a check (5 atoms, 2,025 k-points): 27 s on 4 vCPUs (Intel Xeon).", "r²SCAN single point (5 atoms, 864 k-points): 11 s on 4 vCPUs (AMD EPYC).", "Together these used 9.5 vCPU-minutes."]}}